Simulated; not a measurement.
{"formula": "Cu2CrS4", "space_group": "P-42m", "property": "effective masses", "method": {"name": "r²SCAN+rVV10 without spin–orbit coupling or phonons, as the bare bands' conductivity masses, averaged over each edge's carriers at 300 K", "program": "The DFT code and BoltzTraP2 26.3.1", "known_error": "We have no test on the edges of a gap that may lie between d levels, whose masses depend strongly on the functional."}, "notes": ["A carrier's mass is the harmonic mean over directions.", "The distance to the next band is the least at one k-point, among the states within 0.1 eV of the edge.", "The remaining notes are on the crystal's structure and ground state.", "r²SCAN+rVV10 puts Cu's and Ag's filled d levels too high, so such a compound's gap is typically 0.6 to 1.1 eV too narrow, and can close."], "caution": "Some of these results are doubtful; see the notes after them.", "structure": {"cell": {"a": 5.207, "c": 5.124}, "sites": [["Cu", "2e", 0.5, 0, 0], ["Cr", "1a", 0, 0, 0], ["S", "4n", 0.2301, 0.2301, 0.2503]], "relaxed_in": "r²SCAN+rVV10", "starting_structure": "a calculated one, made by putting other elements into a structure from the Materials Project or the Crystallography Open Database and relaxing it with the learned potential PET-OMat"}, "values": {"electron_mass_mₑ": 2.6, "electron_masses_by_direction_mₑ": {"in the ab plane": 3.0, "along c": 2.0}, "electron_density_of_states_mass_mₑ": 3.0, "effective_density_of_conduction_states_at_300_K_per_cm3": 1.3e+20, "conduction_bottom_at": "Γ", "distance_to_the_next_conduction_band_eV": 0.03, "hole_mass_mₑ": 0.81, "hole_masses_by_direction_mₑ": {"in the ab plane": 0.55, "along c": 37}, "hole_density_of_states_mass_mₑ": 1.9, "effective_density_of_valence_states_at_300_K_per_cm3": 6.7e+19, "valence_top_at": "M", "distance_to_the_next_valence_band_eV": 0.04}, "ground_state": {"method": "r²SCAN+rVV10", "program": "dft", "energy_above_hull_meV_per_atom": 153, "magnetic_order": "none"}, "notes_on_the_results": {"notes": ["The gap of these bands, 0.38 eV, is well under HSE06's with spin–orbit coupling, 1.13, but HSE06 can overstate the gaps of such compounds, so either may be the nearer.", "The remaining notes are on the crystal's structure and ground state.", "Another structure of this formula, one built by analogy with a form of Cu₂WS₄, in space group I-42m, lies 7 meV per atom below the crystal."]}, "run_times": {"this_property": ["r²SCAN+rVV10 single point with band energies (7 atoms, 150 k-points, bands at 48 k-points): 14 s on 4 vCPUs (AMD EPYC).", "r²SCAN+rVV10 single point with band energies, 4 runs (7 atoms, 150 k-points): from 8 s (bands at 320 k-points) to 10 s (bands at 243 k-points) on 16 vCPUs (AMD EPYC), summing to 36 s.", "BoltzTraP2, band interpolation and Boltzmann transport (7 atoms, 5 bands, 494 irreducible k-points): 5 s on 4 vCPUs (AMD EPYC).", "Together these used 11 vCPU-minutes."]}}